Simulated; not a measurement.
{"subject": "Diffusion of one Rh adatom at a close-packed step of Ir(100)", "series": ["Adatoms at a close-packed step of Ir(100), in which the adatom changes", "Rh adatoms at a close-packed step of metals' fcc (100) faces, in which the substrate's metal changes"], "substrate": "The cell has Ir₈₀ and one adatom, in 10.84 × 12.42 Å at 84°, and is 23.5 Å high. It was cut from the fcc crystal (a = 3.834 Å in r²SCAN+rVV10), with close-packed rows along x, and its lowest 40 atoms are held. The slab is the vicinal (9 1 1) face, whose straight steps have no kinks and lie only four or five rows apart. The clean slab was relaxed in each semilocal method, also from one random shake, which found nothing lower by over 0.02 eV. No other reconstruction was tried, whatever the real face does.", "method": {"r²SCAN+rVV10": "Plane-wave PAW in the DFT code, with a cutoff of 570 eV (the middle of a smooth one), 3 × 3 k-points centred on Γ, Gaussian smearing of 0.15 eV extrapolated to zero, and a dipole correction. Spin is collinear, with a free moment. Each site and saddle is converged to 0.03 eV/Å on DFT's own forces, and each saddle's DFT curvature along its path is negative or nearly zero, unless a doubt says otherwise. Forces had an SCF tolerance of 1e-6 eV an atom, which is looser than the default. Each energy had the default, and the program's search for lower electronic states.", "PBEsol": "Converged in the same way at its own lattice constant (-0.1%), with a cutoff of 420 eV. Its points began at r²SCAN+rVV10's, and it had no search of its own for other sites or paths.", "RPBE": "Converged in the same way at its own lattice constant (+1.4%), with a cutoff of 420 eV. Its points began at r²SCAN+rVV10's, and it had no search of its own for other sites or paths.", "search": "The learned potential PET-MAD-S v1.6.0, corrected to this case's 37 r²SCAN+rVV10 points, proposed the structures. From 23 unlike places it found 5 sites and traced 5 paths between sites, and 3 exchanges with one surface atom, of which DFT followed the lowest if it came within about 0.6 eV of the hops. Every energy here is DFT's, but which sites a saddle joins, and the stability of each point in other directions, rest on that corrected potential.", "left_out": "The energies have no zero-point or thermal part, and no spin–orbit coupling. The cell is neutral, and the surface has no defects but those named."}, "known_errors": ["Against 5 measured barriers along steps, r²SCAN+rVV10's median error is 35% (0.27 eV), and against 10 measured Ehrlich–Schwoebel barriers it is 0.15 eV (120% of their mean size), with 0.68 eV the worst. PBEsol's are 39% and 136%, and RPBE's 30% and 98%. Always guessing the median measured value would err by 18% and 0.05 eV (44%), so both miss our marks. It was noticed afterwards that one measured descent probably counts from a trap at the step's brink. Counted so, r²SCAN+rVV10's median error falls to 0.10 eV (85%), which still misses. Real steps have kinks, at which descent can be easier. On flat faces, mostly of metals, r²SCAN+rVV10's barriers have a median error of 26% against 87 measurements, which misses our mark of 20%.", "Against 26 measured adsorption energies of metal atoms, nearly all on metals, r²SCAN+rVV10's median error is 26% (0.53 eV; always guessing the measured median gives 15%), and it binds too strongly in 21. That misses our mark of 10%.", "A harder search from other starts, begun on another potential, was made for 7 random cases of this sort (1 slower one had not ended, and may do worse). It changed none of 27 barriers by over 0.03 eV, and 1 more had a value in only one of the searches. Rearranged structures are only met by chance, and it met one over 0.1 eV below the usual search's lowest in none of those cases.", "In 4 random cases at steps, one more layer with a finer k-mesh and more vacuum changed barriers by a mean of 0.02 eV (4% of their mean size) and at most 0.05 eV, and adsorption energies by a mean of 0.01 eV (1% or less of their mean size) and at most 0.01 eV. It changed one case's Ehrlich–Schwoebel barriers by more, from +0.09 to -0.06 eV by a hop, and from -0.07 to -0.16 by exchange. Wider terraces weren't tried. "], "meanings": "An adsorption energy is from the clean slab and the free atom, and is negative where the atom binds. The terrace's hop runs along the step, between the first and second rows behind the edge's own. A barrier for descending counts from the lowest site at the brink, or from the terrace's if the brink has none. An Ehrlich–Schwoebel barrier is the descent's saddle less that of the terrace's hop. In an exchange the adatom takes the place of an atom of the edge, and pushes it out to the step's foot. Exchange on the terrace and along the foot isn't covered, though on some (100) faces it is the terrace's easier move.", "energies_eV": {"barrier for hopping on the terrace": {"r²SCAN+rVV10": 1.021, "PBEsol": 1.041, "RPBE": 0.913}, "barrier for hopping along the step's foot": {"r²SCAN+rVV10": 0.923, "PBEsol": 0.945, "RPBE": 0.816}, "barrier for descending by a hop": {"r²SCAN+rVV10": 1.411, "PBEsol": 1.451, "RPBE": 1.207}, "Ehrlich–Schwoebel barrier, by a hop": {"r²SCAN+rVV10": 0.379, "PBEsol": 0.364, "RPBE": 0.256}, "barrier for descending by exchange": {"r²SCAN+rVV10": 1.501, "PBEsol": 1.599, "RPBE": 1.438}, "Ehrlich–Schwoebel barrier, by exchange": {"r²SCAN+rVV10": 0.469, "PBEsol": 0.513, "RPBE": 0.487}, "energy at the step's foot, from the terrace": {"r²SCAN+rVV10": -0.406, "PBEsol": -0.44, "RPBE": -0.275}, "adsorption energy at the step's foot": {"r²SCAN+rVV10": -6.004, "PBEsol": -6.787, "RPBE": -5.2}}, "agreement_between_methods": ["The barrier for hopping along the step's foot spans 0.129 eV among these 3 methods, or 14% of their mean size.", "The adsorption energy at the step's foot spans 1.587 eV among these 3 methods, or 26% of their mean size.", "Of descent by a hop and descent by exchange, descent by a hop is lower in r²SCAN+rVV10, PBEsol and RPBE.", "They agree on the sign of each energy that more than one of them gives."], "rates_per_second": {"about": "At 25, 100, 250 and 400 °C, for crossing one copy of that saddle from the site that its barrier counts from, by transition-state theory with no tunnelling or recrossing. Every method takes r²SCAN+rVV10's prefactors, which treat the adatom alone, on a held slab, as a quantum harmonic oscillator. The prefactors haven't been checked against measurements, and an error of 0.1 eV in a barrier changes a rate 49-fold at 25 °C and 5.6-fold at 400 °C.", "hopping on the terrace": {"prefactor": "2.9e12, 2.9e12, 2.9e12, 2.9e12 (from vibrations of 3.5, 3.5 and 5.9 THz at the site, and 4.3 and 5.8 THz across the saddle)", "r²SCAN+rVV10": "1.6e-5, 4.7e-2, 4.2e2, 6.5e4", "PBEsol": "7.3e-6, 2.5e-2, 2.7e2, 4.6e4", "RPBE": "1.1e-3, 1.3e0, 4.6e3, 4.2e5", "fastest_over_slowest": "1.5e2, 54, 17, 9.1"}, "hopping along the step's foot": {"prefactor": "5.8e12, 5.7e12, 5.7e12, 5.6e12 (from vibrations of 4.0, 4.0 and 5.9 THz at the site, and 2.8 and 6.0 THz across the saddle)", "r²SCAN+rVV10": "1.4e-3, 2.0e0, 7.3e3, 6.9e5", "PBEsol": "6.1e-4, 9.8e-1, 4.5e3, 4.8e5", "RPBE": "9.3e-2, 5.4e1, 7.8e4, 4.4e6", "fastest_over_slowest": "1.5e2, 55, 17, 9.2"}, "descending by a hop": {"prefactor": "3.2e12, 3.2e12, 3.2e12, 3.2e12 (from vibrations of 3.4, 3.6 and 5.9 THz at the site, and 3.7 and 6.1 THz across the saddle)", "r²SCAN+rVV10": "4.5e-12, 2.8e-7, 8.2e-2, 8.7e1", "PBEsol": "9.6e-13, 8.1e-8, 3.4e-2, 4.4e1", "RPBE": "1.3e-8, 1.6e-4, 7.5e0, 2.9e3", "fastest_over_slowest": "1.3e4, 2.0e3, 2.2e2, 67"}, "descending by exchange": {"prefactor": "2.9e12, 2.9e12, 2.9e12, 2.9e12 (assumed to be that for hopping on the terrace, so these rates may be tenfold off or more)", "r²SCAN+rVV10": "1.2e-13, 1.5e-8, 1.0e-2, 1.7e1", "PBEsol": "2.7e-15, 7.3e-10, 1.1e-3, 3.1e0", "RPBE": "1.4e-12, 1.1e-7, 4.0e-2, 4.9e1", "fastest_over_slowest": "5.3e2, 1.5e2, 36, 16"}}, "sites_and_saddles_in_r²SCAN+rVV10": {"terrace site": {"nearest_neighbours_A": "3 Ir at 2.55, 1 Ir at 2.56", "distance_beyond_the_edge's_row_A": -4.01, "height_over_the_edge's_row_A": 1.79, "most_displaced_atom_of_the_slab": "Ir, by 0.05 Å", "adatom's_Bader_charge_e": 0.07, "adatom's_Hirshfeld_moment_muB": 0.0, "change_in_the_work_function_eV": -0.37, "atoms_around_the_adatom_A": "Rh 0.00 0.00 0.00; Ir -1.37 1.58 -1.45; Ir 1.37 1.58 -1.45; Ir 1.36 -1.12 -1.85; Ir -1.37 -1.12 -1.85; Ir 0.00 0.49 -3.50"}, "saddle on the terrace": {"energy_over_the_terrace_site_eV": 1.021, "nearest_neighbours_A": "2 Ir at 2.36", "distance_beyond_the_edge's_row_A": -4.02, "height_over_the_edge's_row_A": 1.93, "most_displaced_atom_of_the_slab": "Ir, by 0.20 Å", "adatom's_Bader_charge_e": 0.1, "adatom's_Hirshfeld_moment_muB": 0.81, "cell's_moment_muB": 1.35, "change_in_the_work_function_eV": -0.38, "adatom's_rough_share_of_the_motion_along_the_path": 0.97, "atoms_around_the_adatom_A": "Rh 0.00 0.00 0.00; Ir 0.00 1.78 -1.55; Ir 0.00 -1.23 -2.02; Ir 2.71 -1.08 -2.01; Ir -2.71 -1.08 -2.01; Ir 2.71 1.61 -1.62; Ir -2.71 1.61 -1.62; Ir 1.34 0.52 -3.61; Ir -1.34 0.52 -3.61"}, "site at the brink": {"energy_over_the_terrace_site_eV": -0.011, "nearest_neighbours_A": "2 Ir at 2.54, 2 Ir at 2.58", "distance_beyond_the_edge's_row_A": -1.33, "height_over_the_edge's_row_A": 1.76, "most_displaced_atom_of_the_slab": "Ir, by 0.06 Å", "adatom's_Bader_charge_e": 0.05, "adatom's_Hirshfeld_moment_muB": 0.0, "change_in_the_work_function_eV": -0.38, "atoms_around_the_adatom_A": "Rh 0.00 0.00 0.00; Ir 1.38 -1.09 -1.83; Ir -1.38 -1.09 -1.83; Ir -1.38 1.58 -1.50; Ir 1.38 1.58 -1.50; Ir 0.00 0.52 -3.50"}, "saddle of the descent by a hop": {"energy_over_the_terrace_site_eV": 1.4, "nearest_neighbours_A": "2 Ir at 2.38", "distance_beyond_the_edge's_row_A": 0.9, "height_over_the_edge's_row_A": 1.76, "most_displaced_atom_of_the_slab": "Ir, by 0.12 Å", "adatom's_Bader_charge_e": 0.09, "adatom's_Hirshfeld_moment_muB": 1.06, "cell's_moment_muB": 1.3, "change_in_the_work_function_eV": -0.49, "adatom's_rough_share_of_the_motion_along_the_path": 0.99, "atoms_around_the_adatom_A": "Rh 0.00 0.00 0.00; Ir 1.44 -0.59 -1.80; Ir -1.44 -0.59 -1.80; Ir 0.00 1.04 -3.32; Ir 1.37 -3.26 -2.24; Ir -1.37 -3.26 -2.24; Ir 0.00 -1.68 -3.84"}, "saddle of the descent by exchange": {"energy_over_the_terrace_site_eV": 1.49, "nearest_neighbours_A": "1 Ir at 2.38, 1 Ir at 2.42, 1 Ir at 2.43", "distance_beyond_the_edge's_row_A": -0.62, "height_over_the_edge's_row_A": 0.99, "most_displaced_atom_of_the_slab": "Ir, by 1.49 Å, with its neighbours 1 Rh at 2.38, 1 Ir at 2.43, 1 Ir at 2.56, 1 Ir at 2.69 Å", "adatom's_Bader_charge_e": 0.11, "adatom's_Hirshfeld_moment_muB": 0.23, "cell's_moment_muB": 0.51, "change_in_the_work_function_eV": -0.16, "adatom's_rough_share_of_the_motion_along_the_path": 0.66, "atoms_around_the_adatom_A": "Rh 0.00 0.00 0.00; Ir -1.15 2.06 -0.28; Ir 2.14 0.76 -0.85; Ir -0.74 -1.97 -1.22; Ir 0.62 -0.29 -2.79; Ir 2.00 -1.91 -1.22; Ir 0.62 2.44 -2.26; Ir -2.08 -0.30 -2.83; Ir -3.34 0.87 -0.86; Ir -2.10 2.46 -2.49; Ir -3.43 -1.88 -1.23"}, "site at the step's foot": {"energy_over_the_terrace_site_eV": -0.406, "nearest_neighbours_A": "2 Ir at 2.55, 2 Ir at 2.61, 1 Ir at 2.71", "distance_beyond_the_edge's_row_A": 2.73, "height_over_the_edge's_row_A": -0.02, "most_displaced_atom_of_the_slab": "Ir, by 0.05 Å", "adatom's_Bader_charge_e": 0.1, "adatom's_Hirshfeld_moment_muB": 0.0, "change_in_the_work_function_eV": -0.16, "atoms_around_the_adatom_A": "Rh 0.00 0.00 0.00; Ir 1.38 -1.06 -1.87; Ir -1.38 -1.06 -1.87; Ir 1.37 1.61 -1.52; Ir -1.37 1.61 -1.53; Ir 0.00 -2.68 -0.38; Ir 0.00 0.57 -3.59; Ir 2.73 -2.72 -0.38; Ir -2.73 -2.72 -0.38"}, "saddle along the step's foot": {"energy_over_the_terrace_site_eV": 0.517, "nearest_neighbours_A": "1 Ir at 2.44, 1 Ir at 2.61, 1 Ir at 2.66, 1 Ir at 2.84", "distance_beyond_the_edge's_row_A": 2.42, "height_over_the_edge's_row_A": 0.32, "most_displaced_atom_of_the_slab": "Ir, by 0.18 Å", "adatom's_Bader_charge_e": 0.12, "adatom's_Hirshfeld_moment_muB": 0.55, "cell's_moment_muB": 0.89, "change_in_the_work_function_eV": -0.19, "adatom's_rough_share_of_the_motion_along_the_path": 0.96, "atoms_around_the_adatom_A": "Rh 0.00 0.00 0.00; Ir -0.28 -0.74 -2.31; Ir 1.07 -2.29 -0.68; Ir -0.27 1.94 -1.79; Ir -1.60 -2.26 -0.66; Ir 2.46 -0.67 -2.15; Ir 2.44 1.97 -1.84; Ir -3.01 -0.68 -2.16; Ir -2.99 1.97 -1.85; Ir 1.09 0.93 -3.88"}}, "clean_surface": {"work_function_eV": {"r²SCAN+rVV10": 5.59, "PBEsol": 5.56, "RPBE": 5.28}}, "free_atom": {"moment_muB": {"r²SCAN+rVV10": 3.0, "PBEsol": 3.0, "RPBE": 3.0}}, "run_times": ["r²SCAN+rVV10 relaxation of a bulk metal in the DFT code (1 atoms): 12 s on 8 vCPUs (AMD EPYC).", "r²SCAN+rVV10 relaxation of a clean slab (80 atoms): 917 s on 16 vCPUs (AMD EPYC).", "search for sites and paths on the learned potential PET-MAD-S v1.6.0 (81 atoms): 692 s on 8 vCPUs (AMD EPYC).", "r²SCAN+rVV10 single points that steer the search in the DFT code, 7 runs (81 atoms): 157 to 535 s each on 16 vCPUs (AMD EPYC).", "search for sites and paths on the learned potential PET-MAD-S v1.6.0, corrected to the DFT points so far, 6 runs (81 atoms): 231 to 489 s each on 8 vCPUs (AMD EPYC, Intel Xeon).", "r²SCAN+rVV10 points that settle a minimum, and its search for lower states, in the DFT code, 4 runs (81 atoms): 843 to 1,139 s each on 16 vCPUs (AMD EPYC).", "r²SCAN+rVV10 points that settle a saddle, and its search for lower states, in the DFT code (81 atoms): 612 s on 32 vCPUs (AMD EPYC).", "r²SCAN+rVV10 points that settle a saddle, and its search for lower states, in the DFT code, 4 runs (81 atoms): 1,052 to 2,041 s each on 16 vCPUs (AMD EPYC).", "r²SCAN+rVV10 single point of a clean slab, with the search for lower states, in the DFT code (80 atoms): 865 s on 16 vCPUs (AMD EPYC).", "r²SCAN+rVV10 states of a free atom in the DFT code (1 atoms): 56 s on 8 vCPUs (AMD EPYC).", "r²SCAN+rVV10 single points for the adatom's vibrations in the DFT code, 6 runs (81 atoms): 334 to 1,530 s each on 16 vCPUs (AMD EPYC).", "PBEsol relaxation of a bulk metal in the DFT code (1 atoms): 8 s on 8 vCPUs (AMD EPYC).", "PBEsol relaxation of a clean slab, 2 runs (80 atoms): 46 to 311 s each on 16 vCPUs (AMD EPYC).", "PBEsol single point of a clean slab, with the search for lower states, in the DFT code (80 atoms): 323 s on 16 vCPUs (AMD EPYC).", "PBEsol states of a free atom in the DFT code (1 atoms): 15 s on 8 vCPUs (AMD EPYC).", "PBEsol points that settle a minimum, and its search for lower states, in the DFT code, 3 runs (81 atoms): 300 to 353 s each on 16 vCPUs (AMD EPYC).", "PBEsol points that settle a saddle, and its search for lower states, in the DFT code, 4 runs (81 atoms): 420 to 700 s each on 16 vCPUs (AMD EPYC).", "RPBE relaxation of a bulk metal in the DFT code (1 atoms): 9 s on 8 vCPUs (AMD EPYC).", "RPBE relaxation of a clean slab, 2 runs (80 atoms): 50 to 303 s each on 16 vCPUs (AMD EPYC).", "RPBE single point of a clean slab, with the search for lower states, in the DFT code (80 atoms): 371 s on 16 vCPUs (AMD EPYC).", "RPBE states of a free atom in the DFT code (1 atoms): 13 s on 8 vCPUs (AMD EPYC).", "RPBE points that settle a minimum, and its search for lower states, in the DFT code, 3 runs (81 atoms): 354 to 437 s each on 16 vCPUs (AMD EPYC).", "RPBE points that settle a saddle, and its search for lower states, in the DFT code, 4 runs (81 atoms): 469 to 752 s each on 16 vCPUs (AMD EPYC)."]}